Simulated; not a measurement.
{"formula": "Fe2P", "space_group": "P-62m", "property": "the elastic constants, and the bulk, shear and Young's moduli", "method": {"name": "small strains, starting from the crystal as relaxed in r²SCAN+D4", "program": "our DFT code", "run_in": "r²SCAN+D4", "as_run": ["Our DFT code strained the relaxed crystal, in r²SCAN+D4."], "in_general": "The cell is strained slightly along each independent direction, its atoms are relaxed, and the elastic constants are read from the stresses, in the ground state's own method and magnetic order. The moduli are Hill's means for a dense polycrystal at 0 K. They say how a perfect crystal gives at first, and nothing of when it yields or breaks. Our DFT code, VASP or ABINIT gives the forces and stresses, and our own scripts fit the constants to them. Outside our DFT code they also relax the atoms, and they correct VASP's stress for its cutoff."}, "notes": ["Our DFT code strained the relaxed crystal, in r²SCAN+D4."], "values": {"bulk_modulus_in_GPa": 233, "shear_modulus_in_GPa": 120, "Young's_modulus_in_GPa": 308}, "structure": {"cell": {"a": 5.768, "c": 3.392}, "sites": [["Fe", "3f", 0.413, 0, 0], ["Fe", "3g", 0.743, 0, 0.5], ["P", "1a", 0, 0, 0], ["P", "2d", "1/3", "2/3", 0.5]], "relaxed_in": "r²SCAN+D4", "starting_structure": "a measured one from the Crystallography Open Database"}, "notes_on_the_results": {"notes": ["Elastic constants in GPa (atoms relaxed under strains of about 2%, x along a and y in the plane of a and b): C₁₁ = 398, C₁₂ = 161, C₁₃ = 159, C₃₃ = 351, C₄₄ = 132.", "A polycrystal, by Hill's mean: bulk modulus 233 GPa, shear modulus 120 GPa, Young's modulus 308 GPa, Poisson's ratio 0.28.", "A scan of these strained cells with the program dftd4 found no sharp step in D4."]}, "run_times": {"this_calculation": ["Our DFT code, r²SCAN+D4 relaxation in a fixed cell for the elastic constants, 5 runs (9 atoms, 2,880 k-points, spin-polarised): from 3.6 min (3 steps) to 32 min (5 steps) on 16 vCPUs, summing to 65 min.", "dftd4, D4 dispersion coefficients under strain (9 atoms): 1 s on 4 vCPUs (AMD EPYC).", "Together these used 17 vCPU-hours."]}}